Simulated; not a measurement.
{"formula": "ZnCoCr4O8", "space_group": "F-43m", "property": "surface energy and band edges", "of": {"face": "(3 1 1)", "terminations": ["O (out of 3 O), with Cr at 0.52 Å, 3 O at 1.11 Å, O at 1.29 Å, Co at 1.47 Å, 3 Cr at 1.79 Å, Zn at 2.09 Å, O at 2.26 Å, 3 O at 2.48 Å and Cr at 3.02 Å beneath it as cut", "2 O (out of 3 O), with O at 0.21 Å and Zn at 0.38 Å beneath it as cut"]}, "method": {"name": "r²SCAN+U (U = 2.3 eV on Co and 1 eV on Cr) on a slab", "program": "dft"}, "notes": ["The cut shares one plane's atoms unevenly between the two sides, and a face that ends in a whole plane can have very different values.", "The cut breaks 13.8 Cr–O (1.99 to 2.00 Å), 3.5 Co–O (1.97 Å) and 1.7 Zn–O (1.97 Å) bonds per nm², for the two new faces together.", "The slab's two sides differ, so its energy and stress are their means, and any pair of numbers is in the order of the terminations.", "With a U, the d or f electrons at a face may have several states, and no other was sought.", "The slab is bare and stoichiometric. A learned potential (PET-OMat) chose its cut.", "The remaining notes are on the crystal's structure and ground state.", "In our tests on oxides, the gap in r²SCAN with a U missed measured ones by 0.5 eV on average, and was about as often too wide as too narrow.", "r²SCAN+U can choose the wrong magnetic order, or give one to a crystal that really has none."], "caution": "Some of these results are doubtful; see the notes after them.", "structure": {"cell": {"a": 8.339}, "sites": [["Zn", "4a", 0, 0, 0], ["Co", "4c", 0.25, 0.25, 0.25], ["Cr", "16e", 0.625, 0.625, 0.625], ["O", "16e", 0.3867, 0.3867, 0.3867], ["O", "16e", 0.8639, 0.8639, 0.8639]], "relaxed_in": "r²SCAN+U (U = 2.3 eV on Co and 1 eV on Cr)", "starting_structure": "a calculated one from the Materials Project", "slab": {"atoms": 112, "thickness_A": 20.0, "surface_cell": {"a": 5.92, "b": 10.23, "gamma": 73.2}}}, "values": {"mean_surface_energy_J_per_m2": null, "ionisation_energy_eV": null, "electron_affinity_eV": null}, "ground_state": {"method": "r²SCAN+U", "program": "dft", "energy_above_hull_meV_per_atom": 1, "magnetic_order": "antiferromagnetic", "kind_of_order_is_decided_in_this_method": false}, "notes_on_the_results": {"notes": ["Those differ slightly, which adds to the error of any difference between the runs, and can by itself fail a check.", "As cut, the slab has an electric field inside, from a polar cut or from charge that passes between its sides, and it wasn't relaxed. Another termination of this face needn't have one. Such a field tilts a slab's levels, and makes its energy depend on its thickness. So its figures are unreliable, and none is given as a value.", "The remaining notes are on the crystal's structure and ground state.", "The magnetic order is undecided, since the lowest states are too close to rank with confidence.", "The gap depends on the order: in r²SCAN+U and on the same k-points, another state, with a net moment of 3.0 μB per formula unit, has a gap that is 0.35 eV narrower.", "In its magnetic order, a distortion strains the crystal by up to 0.5% and shifts atoms by up to 0.02 Å, which is averaged out in the structure that is given."], "on_the_method": {"known_error": "None applies, since it gives no value."}}, "run_times": {"this_property": ["The learned potential PET-OMat, first guess at the structure, which DFT may not use (28 atoms): 9 s on 4 vCPUs (AMD EPYC).", "The learned potential PET-OMat, screening and relaxations of candidate slabs, 8 runs: from 11 s (at most 96 atoms) to 3.6 min (at most 200 atoms, 3 faces) on 16 vCPUs, summing to 13 min.", "r²SCAN+U single point, 31 runs (spin-polarised): from 12 s (28 atoms, 48 k-points) to 13 min (168 atoms, 9 k-points, cell with vacuum) on 16 vCPUs, summing to 2.0 h.", "r²SCAN+U single point, 10 runs (spin-polarised, cell with vacuum): from 22 min (112 atoms, 60 k-points) to 3.2 h (252 atoms, 24 k-points) on 32 vCPUs, summing to 9.1 h.", "r²SCAN+U relaxation in a fixed cell, 9 runs (spin-polarised): from 49 s (28 atoms, 48 k-points, 5 steps) to 25 min (84 atoms, 6 k-points, cell with vacuum, 22 steps) on 16 vCPUs, summing to 88 min.", "r²SCAN+U relaxation in a fixed cell, 2 runs (168 atoms, 9 k-points, spin-polarised, cell with vacuum, 7 steps): 13 to 22 min each on 32 vCPUs.", "r²SCAN+U single point with band energies, 4 runs (spin-polarised, cell with vacuum): from 8.1 min (140 atoms, 8 k-points, bands at 22 k-points) to 25 min (168 atoms, 9 k-points, bands at 14 k-points) on 16 vCPUs, summing to 63 min.", "r²SCAN+U single point with band energies (28 atoms, 24 k-points, bands at 1 k-point, spin-polarised): 54 s on 4 vCPUs (Intel Xeon).", "HSE06 single point with band energies (28 atoms, 24 k-points, bands at 2 k-points, spin-polarised): 60 s on 16 vCPUs (AMD EPYC).", "HSE06 single point, 4 runs (spin-polarised, cell with vacuum): from 2.6 h (84 atoms, 6 k-points) to 14 h (112 atoms, 4 k-points) on 32 vCPUs, summing to 29 h.", "HSE06 single point, with its SCF unconverged, 3 runs (spin-polarised, cell with vacuum): from 14 min (84 atoms, 6 k-points) to 48 min (112 atoms, 4 k-points) on 32 vCPUs, summing to 1.7 h.", "r²SCAN+U single point, with its SCF unconverged (84 atoms, 16 k-points, spin-polarised, cell with vacuum): 2.5 h on 16 vCPUs (AMD EPYC).", "r²SCAN+U single point, with its SCF unconverged (84 atoms, 100 k-points, spin-polarised, cell with vacuum): 15 h on 32 vCPUs (Intel Xeon).", "r²SCAN+U single point, out of memory (84 atoms, 16 k-points, spin-polarised, cell with vacuum): 10 s on 16 vCPUs (Intel Xeon).", "r²SCAN+U single point, out of memory (84 atoms, 100 k-points, spin-polarised, cell with vacuum): 19 s on 32 vCPUs (Intel Xeon).", "r²SCAN+U single point (84 atoms, 16 k-points, spin-polarised, cell with vacuum): 87 min on 16 vCPUs (Intel Xeon).", "r²SCAN+U single point (84 atoms, 100 k-points, spin-polarised, cell with vacuum): 3.6 h on 32 vCPUs (Intel Xeon).", "r²SCAN+U single point, unfinished (252 atoms, 24 k-points, spin-polarised, cell with vacuum): 2.6 h on 32 vCPUs (AMD EPYC).", "Together these used 2116 vCPU-hours.", "These runs were for 12 cuts of its faces together."]}}